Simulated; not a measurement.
{"formula": "La7Co2Zn2", "space_group": "Cmmm", "property": "relaxed structure and formation energy", "method": {"name": "r²SCAN", "program": "dft", "known_error": "On alloys and other crystals with few anions or none in our tests, it missed measured formation enthalpies by 0.05 eV per atom and volumes by 1.5% on average. Its competing phases and elements may have used any of our builds. Put on one zero, their energies agreed within 0.13 meV per atom in nine of ten, but about one magnetic run in fifty ended in another state."}, "notes": ["A learned potential took the relaxation's first steps, and DFT finished it. No distortion of lower symmetry was looked for, except any that an order of spins or orbitals brings, so the crystal may be unstable against one.", "The hull is built from a list of measured and predicted phases of these elements, in the same method. Most of those were relaxed by a learned potential and then loosely by DFT, which in a few left the potential's cell as it was.", "In our tests the cohesive energies of 22 transition metals missed by 0.4 eV per atom on average, and a compound carries its elements' errors in proportion.", "The states at the Fermi level are averaged over about 0.1 eV.", "A label such as La1 counts that element's sites, in the structure's order.", "The formation energy is relative to double hcp La, ferromagnetic fcc Co (lower in r²SCAN than its usual form) and hcp Zn.", "Our list of phases has no other structure of this formula, so none was compared.", "r²SCAN puts the magnetic metals Cr, Fe and Co too low in energy beside many of their compounds, so one that has been made can seem unstable, most of all where that element is among its competing phases. In our tests, the formation energies of CoSb, Co₂P, Zr₂Co, HfCo₂, FeGe, FeSi and Cr₃Si lay about 0.1 to 0.2 eV per atom above measured ones, but those of Pt's alloys with Cr or Fe (CrPt₃, FePt, FePt₃ and Fe₃Pt) lay about as far below."], "values": {"formation_energy_eV_per_atom": -0.052, "energy_above_hull_meV_per_atom": 108, "cohesive_energy_eV_per_atom": 3.68, "band_gap_eV": 0.0, "states_at_fermi_level_per_eV_per_atom": 1.14, "unenhanced_sommerfeld_coefficient_mJ_per_K2_per_mol_of_atoms": 2.68, "density_g_per_cm3": 6.37, "volume_Å3_per_atom": 28.96, "magnetic_order": "none", "dimensions_of_bonding": 3, "is_polar": false, "nearest_neighbours_Å": {"Zn–Zn": 2.44, "La–Co": 2.71}, "neighbours": {"La1": "2 Co at 3.46 Å, 4 Zn at 3.73 Å and 12 La (8 at 3.91 and 4 at 4.30 Å)", "La2": "2 Co at 2.91 Å (105° apart), 2 Zn at 3.22 Å and 8 La (6 at 3.49 to 3.54 and 2 at 4.30 Å)", "La3": "2 Co at 2.71 Å (98° apart), 2 Zn at 3.45 Å and 8 La at 3.48 to 3.92 Å", "Co": "7 La (4 at 2.71, 2 at 2.91 and 1 at 3.46 Å)", "Zn": "1 Zn at 2.44 Å and 8 La (2 at 3.22, 4 at 3.45 and 2 at 3.73 Å)"}, "lowest_mixture_of_other_formulas": [{"formula": "La2Zn", "space_group": "I4/mmm", "share_of_atoms": 0.545, "formation_energy_eV_per_atom": -0.242, "structure_is_by_analogy": true}, {"formula": "LaCo", "space_group": "P6_3/mmc", "share_of_atoms": 0.303, "formation_energy_eV_per_atom": -0.07, "structure_is_from": "our own calculations"}, {"formula": "La4Co", "space_group": "I4_1/amd", "share_of_atoms": 0.151, "formation_energy_eV_per_atom": -0.05, "structure_is_from": "Alexandria"}], "energy_above_that_mixture_meV_per_atom": 108}, "structure": {"cell": {"a": 7.843, "b": 11.525, "c": 7.047}, "sites": [["La", "2a", 0, 0, 0], ["La", "4l", 0, 0.5, 0.2513], ["La", "8m", 0.25, 0.25, 0.2529], ["Co", "4i", 0, 0.3, 0], ["Zn", "4h", 0.1557, 0, 0.5]], "relaxed_in": "r²SCAN", "before_relaxation": {"source": "a calculated one from the Alexandria database", "space_group": "Cmmm", "cell": {"a": 7.839, "b": 11.526, "c": 7.124}, "sites": [["La", "2a", 0, 0, 0], ["La", "4l", 0, 0.5, 0.2474], ["La", "8m", 0.25, 0.25, 0.2547], ["Co", "4i", 0, 0.3003, 0], ["Zn", "4h", 0.1597, 0, 0.5]]}}, "notes_on_the_results": {"notes": ["No lower state came from starting with parallel or opposed spins."]}, "run_times": {"relaxation_and_ground_state": ["The learned potential PET-OMat, first guess at the structure, which DFT may not use (11 atoms): 12 s on 4 vCPUs (AMD EPYC).", "r²SCAN single point, 9 runs (11 atoms): from 23 s (5×5×5 k-mesh, light settings) to 3.0 min (5×5×5 k-mesh, spin-polarised, light settings) on 4 vCPUs (Intel Xeon), summing to 10 min.", "r²SCAN single point, 2 runs (11 atoms): 15 s (300 k-points) and 65 s (5×5×5 k-mesh, spin-polarised, light settings) on 16 vCPUs (Intel Xeon).", "r²SCAN relaxation (11 atoms, 128 k-points, 6 steps): 24 s on 16 vCPUs (Intel Xeon).", "r²SCAN single point with band energies (11 atoms, 150 k-points, bands at 136 k-points): 23 s on 16 vCPUs (Intel Xeon).", "Together these used 77 vCPU-minutes."]}}